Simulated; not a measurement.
{"formula": "SrTaTeO6", "space_group": "P-31c", "property": "band gap", "method": {"name": "HSE06, without phonons or spin–orbit coupling, but for the values that name the coupling", "program": "dft", "known_error": "In our tests HSE06 closed several narrow gaps, of up to 0.3 eV, and an optical one of 0.75 eV. A zero can also be false where the real crystal has a lower symmetry."}, "notes": ["The calculation keeps the crystal's symmetry, so it could miss a gap that needs orbitals or charges to order, or atoms to pair."], "caution": "The crystal's structure or ground state is in some doubt; see the notes after the results.", "values": {"band_gap_eV": 0.0, "band_gap_with_spin_orbit_eV": 0.0}, "structure": {"cell": {"a": 5.409, "c": 10.579}, "sites": [["Sr", "2b", 0, 0, 0], ["Ta", "2c", "1/3", "2/3", 0.25], ["Te", "2d", "2/3", "1/3", 0.25], ["O", "12i", 0.0045, 0.3862, 0.1449]], "relaxed_in": "r²SCAN", "starting_structure": "a calculated one from the Alexandria database"}, "ground_state": {"method": "r²SCAN", "program": "dft", "energy_above_hull_meV_per_atom": 145, "band_gap_eV": 0.0, "band_gap_with_spin_orbit_eV": 0.0, "magnetic_order": "none"}, "notes_on_the_results": {"notes": ["When HSE06 is made self-consistent with spin–orbit coupling, there is still no gap.", "The remaining notes are on the crystal's structure and ground state.", "By the formula's charges, its Te has a partly filled s shell, so in the real crystal those ions may split into two valences and open a gap. In our tests BaBiO₃, SrBiO₃ and BiO₂ were metals with one Bi site, but had gaps in lower forms with two."]}, "run_times": {"this_property": ["HSE06 single point with band energies (18 atoms, 75 k-points, bands at 6 k-points): 47 s on 16 vCPUs (AMD EPYC).", "HSE06 single point (18 atoms, 75 k-points): 25 s on 16 vCPUs (AMD EPYC).", "r²SCAN+SOC single point with band energies (18 atoms, 144 k-points, with a search for the band edges over many further k-points): 21 s on 16 vCPUs (AMD EPYC).", "HSE06+SOC single point with band energies (18 atoms, 75 k-points, bands at 3 k-points): 4.2 min on 32 vCPUs (AMD EPYC).", "Together these used 2.7 vCPU-hours."]}}